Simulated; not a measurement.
{"formula": "CeAu4Cd2", "space_group": "I4/mmm", "property": "plasma frequency and Fermi velocity", "method": {"name": "r²SCAN", "program": "The DFT code and BoltzTraP2 26.3.1", "known_error": "In our tests on 28 metals, its plasma frequencies missed the measured ones by 13% in the median and were mostly too high, most of all in the magnets Fe and FeSn, at 1.7 and 2.6 times the measured."}, "notes": ["BoltzTraP2 interpolated the bands from 4006 irreducible k-points. The sums over the Fermi surface are at 300 K, without spin–orbit coupling. The plasma frequency is Drude's, unscreened. All electrons are taken to have one mean free path λ, which isn't calculated. Correlations that make electrons heavier are left out.", "These are the figures of the magnetic order that is given, and can change much with that order.", "Where Ce's 4f states lie at the Fermi level, their correlation can make the real velocity and plasma frequency far lower.", "The remaining notes are on the crystal's structure and ground state.", "r²SCAN leaves the 4f electron of trivalent Ce at the Fermi level, which can make an insulator a metal. A partly filled 4f shell has several states in r²SCAN, and a calculation can end in one that is up to 0.1 eV per atom above the lowest.", "r²SCAN can give a metal moments that are too large, or that the real one lacks, and can choose the wrong order."], "structure": {"cell": {"a": 7.178, "c": 5.58}, "sites": [["Ce", "2a", 0, 0, 0], ["Au", "8h", 0.3043, 0.3043, 0], ["Cd", "4d", 0, 0.5, 0.25]], "relaxed_in": "r²SCAN", "starting_structure": "a calculated one from the Open Quantum Materials Database"}, "values": {"plasma_frequency_eV": 4.4, "rms_fermi_velocity_1e5_m_per_s": 5.89, "resistivity_times_mean_free_path_1e-16_ohm_m2": 16.0, "lowest_plasma_frequency_eV": 4.28, "highest_plasma_frequency_eV": 4.63, "resistivity_times_mean_free_path_along_best_axis_1e-16_ohm_m2": 15.1, "resistivity_times_mean_free_path_along_worst_axis_1e-16_ohm_m2": 16.5}, "ground_state": {"method": "r²SCAN", "program": "dft", "energy_above_hull_meV_per_atom": 0, "magnetic_order": "antiferromagnetic"}, "notes_on_the_results": {"notes": ["The plasma frequency is 4.28 eV in the ab plane and 4.63 along c, with a root mean square of 4.40. On their own k-mesh, these sums have 0.44 states per eV and atom at the Fermi level.", "The resistivity times λ is 16.5 × 10⁻¹⁶ Ω m² in the ab plane and 15.1 along c, with a harmonic mean of 16.0."]}, "run_times": {"this_property": ["r²SCAN single point with band energies, with its SCF unconverged, 38 runs (14 atoms, 324 k-points, spin-polarised): from 6.3 min (bands at 508 k-points) to 23 min (bands at 268 k-points) on 16 vCPUs, summing to 7.2 h.", "r²SCAN single point with band energies, 19 runs (14 atoms, 324 k-points, spin-polarised): from 15 min (bands at 320 k-points) to 20 min (bands at 508 k-points) on 32 vCPUs (AMD EPYC), summing to 5.5 h.", "BoltzTraP2, band interpolation and Boltzmann transport, 4 runs (14 atoms, 14 bands): from 3 s (86 irreducible k-points) to 14 s (1,524 irreducible k-points) on 4 vCPUs, summing to 30 s.", "BoltzTraP2, band interpolation and Boltzmann transport (14 atoms, 14 bands, 4,006 irreducible k-points): 41 s on 32 vCPUs (AMD EPYC).", "Together these used 290 vCPU-hours."]}}